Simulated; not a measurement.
{"formula": "Ba2(CN2)F2", "space_group": "P-3m1", "property": "electric field gradients and quadrupole couplings", "method": {"name": "r²SCAN", "program": "dft", "known_error": "In our tests on 74 crystals, 83 quadrupole couplings of various elements lay typically 10% from the measured ones, and within 25% four times in five, though small ones can be far off."}, "notes": ["The gradients are for atoms at rest. Vzz is the tensor's principal value of largest size. A coupling is the size of eQVzz/h, for the isotope's tabulated quadrupole moment Q (Stone, IAEA, INDC(NDS)-0833, 2021).", "The remaining notes are on the crystal's structure and ground state.", "The gap in r²SCAN is typically 20 to 30% too narrow, by our tests."], "structure": {"cell": {"a": 4.349, "c": 8.614}, "sites": [["Ba", "2d", "1/3", "2/3", 0.2908], ["C", "1a", 0, 0, 0], ["N", "2c", 0, 0, 0.143], ["F", "2d", "1/3", "2/3", 0.5984]], "relaxed_in": "r²SCAN", "starting_structure": "a calculated one, made by putting other elements into a structure from the Materials Project or the Crystallography Open Database and relaxing it with the learned potential PET-OMat"}, "values": {"sites": {"Ba": {"Vzz_1e21_V_per_m2": 6.52, "asymmetry": 0.0, "isotope": "137Ba", "quadrupole_coupling_size_MHz": 37.2, "highest_NQR_line_MHz": 18.6}, "C": {"Vzz_1e21_V_per_m2": -4.04, "asymmetry": 0.0}, "N": {"Vzz_1e21_V_per_m2": 1.25, "asymmetry": 0.0, "Vzz_axis": "along c (towards a neighbouring C)", "isotope": "14N", "quadrupole_coupling_size_MHz": 0.616, "highest_NQR_line_MHz": 0.462}, "F": {"Vzz_1e21_V_per_m2": -0.157, "asymmetry": 0.0}}}, "ground_state": {"method": "r²SCAN", "program": "dft", "energy_above_hull_meV_per_atom": 6, "magnetic_order": "none"}, "notes_on_the_results": {"notes": ["By Löwdin's projections, N's p orbital along the axis of Vzz holds 1.33 electrons, and the two across it 1.40 each on average. These counts move charge from anions to cations, so they compare only between sites with like neighbours, and to about 0.03 electron. In our tests an imbalance of under 0.2 electron followed the gradient poorly."]}, "run_times": {"this_property": ["r²SCAN single point with electric field gradients (7 atoms, 375 k-points): 6 s on 4 vCPUs (AMD EPYC).", "r²SCAN single point (7 atoms, 375 k-points): 6 s on 4 vCPUs (AMD EPYC).", "Together these used 48 vCPU-seconds."]}}